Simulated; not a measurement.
{"formula": "ZrP2S6", "space_group": "P4_2/m", "property": "point defect", "of": {"defect": "O on S's site", "site": ["S", "8k", 0.207, 0.3066, 0.1791]}, "method": {"name": "HSE06 supercell at one k-point, with the atoms held where r²SCAN left them after a search in PBEsol, and corrected for its size", "program": "VASP 6.6.1, with our DFT code for the band gap and the permittivities, and pydefect 0.10.1 for the correction", "known_error": "This sort of defect wasn't checked systematically, but donors' levels deeper than 0.1 eV were 0.3 eV from measured ones on average, and anion vacancies' 0.5 eV; it binds localised holes less deeply than our study in r²SCAN, by up to 2 eV in the widest gaps."}, "notes": ["An electron that might trap itself beside it wasn't sought. Only the nearest neighbours are listed, so longer bonds may be left out.", "The remaining notes are on the crystal's structure and ground state.", "The gap in r²SCAN is typically 20 to 30% too narrow, by our tests."], "caution": "Some of these results are doubtful; see the notes after them.", "structure": {"cell": {"a": 6.8, "c": 9.548}, "sites": [["Zr", "2e", 0, 0, 0.25], ["P", "4j", 0.0554, 0.3431, 0], ["S", "4j", 0.1807, 0.8405, 0], ["S", "8k", 0.207, 0.3066, 0.1791]], "relaxed_in": "r²SCAN", "starting_structure": "a calculated one from the Materials Project"}, "values": {"host_band_gap_eV": 2.5, "stable_charges": [0], "transition_levels": []}, "ground_state": {"method": "r²SCAN", "program": "our DFT code", "energy_above_hull_meV_per_atom": 0, "magnetic_order": "none"}, "notes_on_the_results": {"notes": ["Charges from +2 to −2 were calculated, in a supercell of 54 atoms whose images lie 9.6 Å apart. There, at one mean-value k-point, away from Γ, VASP relaxed 15 defect structures with PBEsol, and then, with r²SCAN, the best at each charge that the defect held. A relaxation stops, often at its first step in the second functional, once it is predicted to gain under 4 meV more in the first or 8 meV in the second, and that gain is counted. One that runs out of steps may have up to 50 meV left. The size correction (after Kumagai and Oba) uses a static permittivity of 7.3 to 11.9 by axis. Of two sites it is on the one that is lowest at a charge of 0, by 0.61 eV in PBEsol. Its other charges were started only there, and on another site its levels may differ.", "VASP then ran HSE06 on three of the defect's structures and on the perfect cell, with the atoms held. Those are the states that were stable in r²SCAN or might become so, and the hybrid hasn't tested any other charge. The valence-band top is the perfect cell's highest level, moved by r²SCAN's step from its k-point to the true top, and the gap of 2.5 eV is HSE06's by our DFT code.", "The defect is neutral at every Fermi level, with no level found in the gap. No positive state was found to be stable in the gap (though the crossing (+1/0) lies only 0.05 eV inside the valence band). No negative state was found to be stable in the gap (though the crossing (0/−2) lies only 0.08 eV inside the conduction band).", "Counting from the valence-band top, the study from r²SCAN's energies, in the same gap, has (+1/0) at 0.13 eV. That study's energy at a charge of +1 isn't plain r²SCAN's, whose self-interaction tends to spread a carrier. The trapped hole's energy is taken from its orbital, as calculated in the same structure without that carrier.", "At a charge of 0, it has 1 P at 1.56 Å, where S had 1 P at 2.01 Å, and lies 0.6 Å off the site.", "At a charge of −2 at least one starting structure didn't settle, or rearranged the whole cell, and is left out.", "HSE06 often makes so wide a gap too narrow, by a few tenths of an eV or, in the widest, by over 2 eV, so levels may lie further from one edge or both than is given, and one just inside the true gap may be missed.", "Another form of this crystal is 1 meV per atom lower, so this one may be unstable to a distortion that this supercell can't hold."]}, "run_times": {"this_property": ["Our DFT code, r²SCAN single point (18 atoms, 36 k-points): 9 s on 4 vCPUs (AMD EPYC).", "Our DFT code, HSE06 single point with band energies (18 atoms, 32 k-points, bands at 2 k-points): 99 s on 16 vCPUs (AMD EPYC).", "Our DFT code, r²SCAN single point with band energies (18 atoms, 54 k-points, bands at 4 k-points): 12 s on 4 vCPUs (AMD EPYC).", "Our DFT code, r²SCAN DFPT Γ-point phonons, permittivity and Born charges with their ground state (18 atoms, 36 k-points, further k-points of its own for the field's response): 63 s on 16 vCPUs (AMD EPYC).", "pydefect, finite-size charge corrections, 27 runs: 2 to 6 s each on 4 vCPUs, summing to 93 s.", "Its runs, timed or not, include those on the perfect crystal, and the semilocal search for the defect's structures."]}}